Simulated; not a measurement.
{"formula": "ZrSnSe2", "space_group": "R-3m", "property": "plasma frequency and Fermi velocity", "method": {"name": "r²SCAN+rVV10", "program": "The DFT code and BoltzTraP2 26.3.1", "known_error": "In our tests on 28 metals, its plasma frequencies missed the measured ones by 13% in the median and were mostly too high, most of all in the magnets Fe and FeSn, at 1.7 and 2.6 times the measured."}, "notes": ["BoltzTraP2 interpolated the bands from 256 irreducible k-points. The sums over the Fermi surface are at 300 K, without spin–orbit coupling. The plasma frequency is Drude's, unscreened. All electrons are taken to have one mean free path λ, which isn't calculated. Correlations that make electrons heavier are left out."], "structure": {"cell": {"a": 3.647, "c": 27.534}, "sites": [["Zr", "3a", 0, 0, 0], ["Sn", "3b", 0, 0, 0.5], ["Se", "6c", 0, 0, 0.3936]], "relaxed_in": "r²SCAN+rVV10", "starting_structure": "a calculated one from the Alexandria database"}, "values": {"plasma_frequency_eV": 4.9, "rms_fermi_velocity_1e5_m_per_s": 7.05, "resistivity_times_mean_free_path_1e-16_ohm_m2": 15.2, "lowest_plasma_frequency_eV": 3.8, "highest_plasma_frequency_eV": 5.37, "resistivity_times_mean_free_path_along_best_axis_1e-16_ohm_m2": 13.0, "resistivity_times_mean_free_path_along_worst_axis_1e-16_ohm_m2": 23.4}, "ground_state": {"method": "r²SCAN+rVV10", "program": "dft", "energy_above_hull_meV_per_atom": 142, "magnetic_order": "none"}, "notes_on_the_results": {"notes": ["The plasma frequency is 5.37 eV in the ab plane and 3.80 along c, with a root mean square of 4.90. On their own k-mesh, these sums have 0.49 states per eV and atom at the Fermi level.", "The resistivity times λ is 13.0 × 10⁻¹⁶ Ω m² in the ab plane and 23.4 along c, with a harmonic mean of 15.2."]}, "run_times": {"this_property": ["r²SCAN+rVV10 single point with band energies, 2 runs (4 atoms, 512 k-points): 8 s (bands at 88 k-points) and 27 s (bands at 256 k-points) on 4 vCPUs.", "r²SCAN+rVV10 single point with band energies (4 atoms, 512 k-points, bands at 320 k-points): 11 s on 16 vCPUs (Intel Xeon).", "BoltzTraP2, band interpolation and Boltzmann transport, 2 runs (4 atoms, 2 bands): 6 s (88 irreducible k-points) and 6 s (256 irreducible k-points) on 4 vCPUs (AMD EPYC).", "Together these used 6.1 vCPU-minutes."]}}